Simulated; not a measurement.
{"property": "capture of carriers at a defect's level", "host": "crystalline InGaZnO₄, with Ga and Zn ordered in rows", "formula": "InGaZnO4", "space_group": "P2/m", "defect": "Li on a site of Zn next to N on a site of O", "symbol": "Li_Zn–N_O", "level": "(+3/+2)", "lies_on": "site 3 of O's 4 kinds (2 Ga and 2 Zn at a mean 2.03 Å in the crystal)", "method": "Every value is calculated by DFT, and not measured, in our plane-wave PAW DFT code. Each is under its method's name: the screened hybrid HSE06; DD-r²SCAN, which is r²SCAN with a share of 1/ε∞ = 0.247 of unscreened exact exchange; the middle-range hybrid HISS; or plain r²SCAN, whose gap is too narrow. The cell has 168 sites, on r²SCAN's lattice, with one mean-value k-point and smooth cutoffs centred on 510 eV (HSE06 and HISS) and 540 eV (DD-r²SCAN and r²SCAN). Each charge's start came from a search of many sites, shapes and spins in r²SCAN and HSE06, on an earlier build. HSE06 relaxed those starts. To find two states that a downhill path joins, one charge's structure is then given the other charge and relaxed. Each method relaxed both states at those spins, and followed each along the line through the minima, with closed shells kept unpolarised. Lower electronic states were searched for at both minima's structures, and not at the other points. The points take a looser SCF tolerance than the default, which moved a test's energy by under 0.2 meV. Where the carrier leaves its orbital on the defect, the difference of the two curves is extended as a straight line. Levels have Kumagai and Oba's correction (Phys. Rev. B 89, 195205), and count from that method's own band edges. The ions beyond the cell are added, as a second vibration that a point charge displaces, to the relaxation energies, Huang–Rhys factors, light, barriers and cross-sections. Cross-sections follow Alkauskas, Yan and Van de Walle (Phys. Rev. B 90, 075202), on each method's anharmonic curves. All take HSE06's electron–phonon coupling with the bands within 26 meV of the edge, uncorrected for the cell's charge, and a point charge's Sommerfeld factor at HSE06's harmonic mean mass. That analysis is by our own code. There is no spin–orbit coupling, dispersion term, vibrational entropy or narrowing of the gap by vibrations.", "lab_check": {"result": "This kind missed most of the marks that were set before it was compared with measurements. Only its levels passed. The figures are HSE06's, mostly for Si, Ge and GaN, and no gate oxide or silicon nitride was checked.", "levels": "Passed in HSE06 and DD-r²SCAN, and missed in the other two. 55 of 57 were found, and missed by 0.13 eV on average (10% of the gap), and by up to 0.67. DD-r²SCAN's missed by 0.13, HISS's by 0.18 and r²SCAN's by 0.28. Differences within a host missed by 0.14 eV, which is 90% of their mean size, though those over 0.2 eV had the right sign in 93% of pairs. The only three in oxides (Ga₂O₃ and ZnO) were all about 0.4 eV too shallow (34 to 71% of their depth). HSE06's gaps of GaN and AlN are 8% too narrow, and the other hybrids' 5 to 16% too wide. Oxides' gaps may be further off.", "relaxation_energies": "Missed. 20 were too large by 0.17 eV on average (53% of the measured mean), as an offset and not a factor, and the other hybrids' were larger still. In GaN about 0.07 eV of that comes from how the measured ones are defined. Changes within a host were good to 28%, and those over 0.1 eV had the right sign in 96% of pairs. Ten phonon energies were 37% too low, largely as they leave out the ions beyond the cell.", "light": "Missed. All 16 energies were too low, by 0.45 eV on average (17%; DD-r²SCAN's missed by 12% and HISS's by 11%) and by up to 1.3 in ZnO, though changes over 0.2 eV within a host all had the right sign. Ten widths in GaN were within 11% on average, but their order was unreliable.", "cross_sections": "Missed badly. 30 of 44 got a value. The 16 that release under three times their relaxation energy were off by a median factor of 10, and by up to 10⁵. The other 14 were off by a median factor of about 6,000, and by up to 10¹⁰ or more, nearly all too low, as were all 7 at attractive centres.", "barriers": "Missed. The cross-sections' own had a value for only 11, which missed by 0.02 eV on average, or as much as their size. Of the 16 classical barriers on the curves, 8 were under 0.1 eV, and the rest were 0.12 to 2.3 eV. So a high barrier or a small cross-section here doesn't show that the real capture is slow."}, "known_error": "A random sample, of 69 levels of 25 defects, was repeated in HSE06 in a cell about twice as large, at one k-point. In gaps over 2 eV the levels moved by 0.3% of the gap on average, the relaxation energies by 1.5% of their mean and the barriers by 5% of theirs. In narrower gaps those were 1.3%, 7% and 27%, the last mostly in a few cases. Cross-sections typically moved under twofold, but at worst by over 10⁵ (in Ge). By the later, fuller set of those repeats, about one in nine distances between the minima, and one in seven Huang–Rhys factors, moved by 10% or more. Searching 26 crossings in all coordinates changed their barriers by about 20% of their mean, and lowered 5 by over 0.1 eV. In a small cell, VASP's HSE06 repeated 172 sums of the two relaxation energies to 0.3% of their mean in the wider gaps, and to 0.5% in the narrower. In one more it ended in another electronic state, and was 55% higher. A barrier that rests on an extended curve is rough. Searching 61 defects again, with three times the random moves, found a lower state at 7 of their 183 stable charges (4%).", "definitions": "Q is the mass-weighted distance along the straight line from the higher charge's minimum (x = 0) to the lower's (x = 1). A charge's relaxation energy is its energy at the other's structure above its own minimum. Its phonon energy is from the cell's curvature along Q about that minimum, and its Huang–Rhys factor counts the phonons in its relaxation. A barrier on the curves is the least classical energy at which the two states meet, with the carrier at its band's edge. Tunnelling or a crossing off the line can make a real activation energy far lower, and a repulsive centre's field adds to it. Marcus's is (released − λ)²/4λ, for the mean relaxation energy λ, where the two are within twofold. A capture is inverted if it releases more than the final charge's relaxation energy. Light's energies are vertical ones, between the level and that band's edge. They're given where they lie in the gap and both charges keep the carrier on the defect, and don't show that it glows. A width is at half height, for a Gaussian. It takes one vibration along the line for all those in the cell, and so is narrower than they would give wherever soft and stiff ones both take part. A cross-section is for direct capture by many phonons alone, into one final structure, and is the coefficient over √(3kT/m), with the density-of-states mass. It leaves out capture through excited or hydrogen-like states, other vibrations, Auger capture and light, so a real one can be far larger. The carrier is taken to be in its band, though many oxides trap holes by themselves. A host's atom between the sites, with an empty site beside it, has sometimes just swung aside by about 1 Å, with its bonds whole. A small v is a vacancy.", "notes_with_values_in_HSE06_unless_they_name_another_method": ["Some of these results are doubtful; see the notes after them."], "band_gap_eV": {"HSE06": 3.02, "DD-r²SCAN": 4.08, "HISS": 4.04, "r²SCAN": 1.79}, "level_above_valence_band_eV": {"HSE06": -0.08, "DD-r²SCAN": 0.32, "HISS": 0.37}, "distance_between_the_minima_u½Å": {"HSE06": 3.27, "DD-r²SCAN": 3.15, "HISS": 3.16}, "longest_move_of_an_atom_Å": {"HSE06": 0.29, "DD-r²SCAN": 0.23, "HISS": 0.24}, "part_of_each_relaxation_energy_from_ions_beyond_the_cell_eV": 0.26, "states": [{"charge": 3, "net_spin_μB": 1, "structure_in_HSE06": "One N lies between the sites, with 1 O at 1.14 Å, 1 Ga at 2.24 Å and 1 Li at 2.36 Å. One Li lies 0.79 Å from a 5-fold site of Zn, with 4 O at 1.78 to 2.09 Å and 1 N at 2.36 Å. A 4-fold site of O is empty, 1.16 Å from the N and 2.80 Å from the Li. Those two atoms are 2.36 Å apart. Of the host's other atoms, these have drawn apart: Zn–O from 1.98 to 2.59 Å and Ga–O from 1.87 to 2.93 Å.", "relaxation_is_a_rough_one_from_an_extended_curve_in": "HSE06, DD-r²SCAN and HISS", "relaxation_energy_eV": {"HSE06": 1.28, "DD-r²SCAN": 1.25, "HISS": 1.5}, "phonon_energy_meV": {"HSE06": 28, "DD-r²SCAN": 31, "HISS": 33}, "Huang_Rhys_factor": {"HSE06": 39.0, "DD-r²SCAN": 35.0, "HISS": 41.0}}, {"charge": 2, "net_spin_μB": 2, "structure_in_HSE06": "One N lies 0.92 Å from a 4-fold site of O, with 1 O at 1.23 Å, 1 Ga at 1.99 Å and 1 Li at 2.37 Å. One Li lies 0.59 Å from a 5-fold site of Zn, with 4 O at 1.80 to 1.96 Å and 1 N at 2.37 Å. Those two atoms are 2.37 Å apart. Of the host's other atoms, these have drawn apart: Ga–O from 1.87 to 2.86 Å.", "relaxation_energy_eV": {"HSE06": 1.53, "DD-r²SCAN": 1.63, "HISS": 1.71}, "phonon_energy_meV": {"HSE06": 32, "DD-r²SCAN": 35, "HISS": 36}, "Huang_Rhys_factor": {"HSE06": 43.0, "DD-r²SCAN": 43.0, "HISS": 44.0}}], "electron_capture": {"reaction": "Li_Zn–N_O(+3) + e⁻ → Li_Zn–N_O(+2)", "centre": "attractive", "energy_released_eV": {"HSE06": 3.1, "DD-r²SCAN": 3.76, "HISS": 3.68}, "barrier_rests_on_an_extended_curve_in": "HSE06 and DD-r²SCAN", "Marcus's_barrier_eV": {"HSE06": 0.51, "DD-r²SCAN": 0.93, "HISS": 0.67}, "emitted_light_eV": {"HSE06": 1.57, "DD-r²SCAN": 2.12, "HISS": 1.97}, "its_width_at_0_K_eV": {"HSE06": 0.58, "DD-r²SCAN": 0.6, "HISS": 0.61}, "doubts_on_the_cross_section": "An attractive centre often captures much faster through its hydrogen-like states.", "direct_multiphonon_cross_section_at_300_K_cm²": {"HSE06": 6.6e-20, "DD-r²SCAN": 5.8e-23, "HISS": 6.1e-22}, "its_range_among_the_hybrids_in_decades": 3.1, "in_HSE06": {"coupling_eV_per_u½Å": 0.0086, "coupling_taken_at": "Li_Zn–N_O(+3)", "Sommerfeld_factor_at_300_K": 21.0, "coefficient_at_300_K_cm³_per_s": 1.5e-12, "cross_section_cm²": {"150 K": 3.8e-21, "450 K": 5.5e-19}, "its_activation_energy_near_300_K_eV": 0.13}}, "hole_capture": {"reaction": "Li_Zn–N_O(+2) + h⁺ → Li_Zn–N_O(+3)", "centre": "repulsive", "energy_released_eV": {"HSE06": -0.08, "DD-r²SCAN": 0.32, "HISS": 0.37}, "Marcus's_barrier_eV": {"HSE06": 0.39, "DD-r²SCAN": 0.22, "HISS": 0.24}, "absorbed_light_that_frees_the_carrier_eV": {"HSE06": 1.45, "DD-r²SCAN": 1.96, "HISS": 2.08}, "doubts_on_the_cross_section": "A point charge overstates the repulsion of so heavy or weakly screened a carrier.", "direct_multiphonon_cross_section_at_300_K_cm²": {"HSE06": "under 1e-24", "DD-r²SCAN": 1.9e-24, "HISS": 1e-24}, "in_HSE06": {"coupling_eV_per_u½Å": 0.016, "coupling_taken_at": "Li_Zn–N_O(+3)", "Sommerfeld_factor_at_300_K": 1.3e-06}}, "agreement_between_methods": {"the_level_lies": {"outside the gap": "HSE06", "in the gap's lower half": "DD-r²SCAN and HISS"}, "the_lower_barrier_on_the_curves_is": {"neither, within 0.05 eV or both too high": "HSE06", "the hole's": "DD-r²SCAN and HISS"}, "the_electron's_capture_is": {"inverted": "HSE06, DD-r²SCAN and HISS"}, "the_hole's_capture_is": {"not inverted": "HSE06, DD-r²SCAN and HISS"}, "range_of_λ_among_the_hybrids_as_percent_of_its_mean": 13}, "atoms_in_HSE06": {"orbital_that_takes_the_carrier": "By Löwdin's projections at x = 0.5 and one k-point, which can make like atoms differ, it has 51% on N1 (mostly p) and 30% on O1 (mostly p), and 1% on the half of the atoms that is furthest from the defect.", "bonds_and_near_distances_that_change_most_Å_from_+3_to_+2": ["Ga1–N1 2.240 → 1.994", "O1–Li1 2.093 → 1.931", "N1–O1 1.140 → 1.233", "O6–Zn4 2.158 → 2.088", "O4–Zn2 2.092 → 2.028", "Zn3–O7 2.319 → 2.259"], "columns": "atom | place at x = 0, in Å from the defect's middle | move to x = 1, in Å | moments at x = 0 and 1, in μB | Bader charges likewise", "nearest_atoms": ["N1 | 0.56 -0.49 0.33 | -0.09 0.00 0.28 | 0.51 0.98 | 0.37 -0.18", "Li1 | -0.62 0.39 -1.51 | 0.16 -0.10 0.08 | 0.01 0.02 | 0.89 0.89", "O1 | 0.90 -0.81 -0.72 | -0.01 0.06 0.19 | 0.32 0.65 | -0.48 -0.61", "O2 | -0.07 0.05 -3.17 | -0.01 0.00 0.00 | 0.01 0.01 | -1.35 -1.34", "O3 | -1.79 -0.94 -0.75 | -0.03 -0.01 -0.06 | 0.02 0.03 | -1.35 -1.36", "O4 | 0.04 1.94 -0.55 | -0.02 0.06 -0.05 | 0.01 0.02 | -1.34 -1.35", "Ga1 | 2.13 -1.20 1.75 | -0.14 0.07 -0.04 | 0.04 0.10 | 1.89 1.92", "Ga2 | 0.01 2.35 1.36 | 0.01 -0.07 -0.03 | 0.00 0.02 | 1.93 1.93", "Zn1 | -1.92 -1.03 1.42 | 0.13 0.04 -0.06 | 0.01 0.04 | 1.32 1.34", "O5 | 0.03 1.89 3.17 | 0.01 -0.01 0.00 | 0.00 0.01 | -1.32 -1.32", "O6 | 3.20 -0.04 0.87 | 0.05 -0.01 0.05 | 0.02 0.02 | -1.31 -1.31", "O7 | 1.80 -2.84 1.07 | 0.01 -0.01 0.03 | 0.02 0.02 | -1.31 -1.32", "Zn2 | -1.68 2.97 -1.13 | 0.00 -0.02 -0.02 | 0.00 0.00 | 1.35 1.35", "Ga3 | -3.38 0.04 -1.08 | 0.01 0.00 -0.02 | 0.00 0.00 | 1.98 1.98", "Zn3 | 1.68 -3.22 -1.22 | -0.04 0.17 0.08 | 0.01 0.02 | 1.33 1.35", "Zn4 | 5.09 -0.90 1.47 | -0.02 0.00 0.01 | 0.00 0.00 | 1.34 1.35"]}, "curves_in_HSE06": {"columns": "x | Q in u½Å | the cell's energy in eV above its own minimum, of Li_Zn–N_O(+3) | of Li_Zn–N_O(+2). Brackets mark a point that the curve leaves out, as one charge's electrons are changing their state there or before it, and a dash one that wasn't obtained.", "points": ["-1.53 | -5.01 | 2.596 | –", "-1.13 | -3.69 | 1.400 | –", "-0.75 | -2.44 | 0.605 | (3.499)", "-0.38 | -1.23 | 0.151 | 2.351", "0.00 | 0.00 | 0.000 | 1.273", "0.25 | 0.82 | 0.063 | 0.726", "0.50 | 1.63 | 0.241 | 0.327", "0.75 | 2.45 | (0.486) | 0.083", "1.00 | 3.27 | (0.595) | 0.000", "1.33 | 4.33 | (0.727) | 0.144", "1.66 | 5.44 | (1.158) | 0.601", "2.01 | 6.58 | (1.921) | 1.384", "2.41 | 7.87 | (3.067) | 2.512"]}, "host_crystal": {"primitive_cell_Å": ["6.6346 0.0248 0.0275", "-1.6479 2.8543 0.0000", "1.6985 0.9806 8.6074"], "supercell_matrix": [[-2, -3, 1], [0, 3, -1], [-1, -3, -1]], "nearest_image_Å": 13.2, "means_over_directions_in_r²SCAN": {"optical_permittivity": 4.05, "static_permittivity": 11.9, "mean_longitudinal_optical_phonon_meV": 70}, "masses_of_one_band_and_valley_in_HSE06": {"electron": {"density_of_states": 0.25, "harmonic_mean": 0.25}, "hole": {"density_of_states": 2.1, "harmonic_mean": 1.7}}}, "notes_on_the_results": {"notes_with_values_in_HSE06_unless_they_name_another_method": ["This Li_Zn–N_O(+3) lies 1.69 eV above the lowest that was found at that charge, which lies on site 1 of O's 4 kinds (2 Ga and 2 Zn at a mean 1.99 Å in the crystal). The level between the two charges' lowest states, which needs a change of site, is at 1.61 eV from the valence band's edge.", "In Li_Zn–N_O(+3), N has left its site.", "Li_Zn–N_O(+2) is never the lowest charge (a negative U), by at least 0.32 eV: +3 and -1 are equal at 1.29 eV from the valence band's edge, though their lowest states and its own aren't all on one kind of site.", "In HSE06 the level lies outside the gap, so one of the two charges would give up its carrier to a band.", "In r²SCAN a carrier spread over the cell on relaxing, so there are no values."]}, "run_times": ["HSE06 relaxation and search for lower electronic states in our DFT code, 4 runs (168 atoms): 28 to 73 s each on one H100.", "HSE06 in our DFT code: both charges' relaxations, the points of both curves, and the searches for lower electronic states (168 atoms): 295 s on one H100.", "HSE06 relaxation of the perfect supercell, and band edges in the primitive cell, in our DFT code (168 atoms): 20 s on one H200.", "HSE06 electron–phonon couplings with the band edges in our DFT code (168 atoms): 131 s on one H100.", "DD-r²SCAN in our DFT code: both charges' relaxations, the points of both curves, and the searches for lower electronic states (168 atoms): 495 s on one H100.", "DD-r²SCAN relaxation of the perfect supercell, and band edges in the primitive cell, in our DFT code (168 atoms): 27 s on one H200.", "HISS in our DFT code: both charges' relaxations, the points of both curves, and the searches for lower electronic states (168 atoms): 413 s on one H100.", "HISS relaxation of the perfect supercell, and band edges in the primitive cell, in our DFT code (168 atoms): 41 s on one H200.", "r²SCAN in our DFT code: both charges' relaxations, the points of both curves, and the searches for lower electronic states (168 atoms): 1,465 s on 32 vCPUs (AMD EPYC 9755).", "r²SCAN relaxation of the perfect supercell, and band edges in the primitive cell, in our DFT code (168 atoms): 18 s on 32 vCPUs (AMD EPYC)."]}